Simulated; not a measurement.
{"formula": "HC(NH2)2SnI3", "space_group": "Amm2", "property": "dielectric response", "method": {"name": "r²SCAN perturbation theory, at 0 K", "program": "dft", "known_error": "In our tests against measurements, in r²SCAN, electronic permittivities of main-group and closed-shell compounds were typically 4% too high (65 crystals), but no tested crystal was molecular or hydrogen-bonded."}, "notes": ["Harmonic stretches of bonds to H lie several per cent above the real ones.", "In our tests on crystals that have gaps under 1.5 eV and no Pb or Bi, the electronic permittivity was up to 40% off.", "The indices and the reflectance, at normal incidence, hold well below the gap and above the vibrations, and the polarisability is by Clausius and Mossotti's relation. A single permittivity is a mean over directions, and the single index and the reflectance follow from the mean electronic permittivity. The principal indices are listed lowest first, and the birefringence is their spread.", "Tensors have x along a and y in the plane of a and b, and a Born tensor is that of the atom at its site's listed position, with a row for each direction of the field. An element's sites are numbered in the structure's order.", "The listed frequencies are harmonic, at Γ and transverse, with each degenerate set given once, and a negative one is imaginary. Stability away from Γ wasn't calculated.", "The values leave out spin–orbit coupling.", "The remaining notes are on the crystal's structure and ground state.", "With spin–orbit coupling a gap in r²SCAN is usually too narrow, so it needn't be nearer the real one than the gap without."], "caution": "Some of these results are doubtful; see the notes after them.", "values": {"static_permittivity": null, "electronic_permittivity": 6.44, "ionic_permittivity": null, "refractive_index": 2.54, "principal_refractive_indices": [2.482, 2.529, 2.602], "birefringence": 0.12, "reflectance_below_the_gap": 0.189, "electronic_polarisability_Å3_per_formula_unit": 39.6, "static_permittivity_tensor": null, "electronic_permittivity_tensor": [[6.77, 0, 0], [0, 6.16, 0], [0, 0, 6.4]], "born_charges_e": [{"site": "Sn", "mean": 5.18, "tensor": [[5.49, 0, 0], [0, 5.05, 0], [0, 0, 4.99]]}, {"site": "C", "mean": 1.16, "tensor": [[2.82, 0, 0], [0, 0.36, 0], [0, 0, 0.3]]}, {"site": "N", "mean": -1.01, "tensor": [[-1.73, 0, 0.61], [0, -0.69, 0], [-0.06, 0, -0.61]]}, {"site": "H1", "mean": 0.22, "tensor": [[0.16, 0, 0], [0, 0.23, 0], [0, 0, 0.27]]}, {"site": "H2", "mean": 0.52, "tensor": [[0.47, 0, 0.27], [0, 0.68, 0], [0.21, 0, 0.41]]}, {"site": "H3", "mean": 0.43, "tensor": [[0.3, 0, -0.1], [0, 0.44, 0], [-0.08, 0, 0.54]]}, {"site": "I1", "mean": -2.26, "tensor": [[-5.42, 0, 0], [0, -0.54, 0], [0, 0, -0.82]]}, {"site": "I2", "mean": -2.09, "tensor": [[-0.57, 0, 0], [0, -2.98, -2.1], [0, -2.1, -2.71]]}], "infrared_active_frequencies_cm-1": [-77, -38, -4, 31, 32, 40, 46, 51, 58, 66, 80, 95, 111, 461, 524, 708, 1039, 1067, 1161, 1369, 1416, 1578, 1660, 1751, 3167, 3483, 3508, 3623, 3630], "permittivity_that_each_adds": null, "other_optical_frequencies_cm-1": [-147, 41, 402, 559], "highest_polar_longitudinal_frequency_cm-1": 3633}, "measured": ["The measured electronic permittivity is 8 ± 0.9, by infrared reflectance, on films (Lim et al., ACS Energy Letters, 2025).", "Measured on SnH5CI3N2 (Amm2): electronic permittivity 8 (film, doped, Drude-Lorentz fit of mid-infrared reflectance near 1710 cm-1)."], "structure": {"cell": {"a": 6.483, "b": 8.69, "c": 9.141}, "sites": [["Sn", "2a", 0, 0, 0], ["C", "2b", 0.5, 0, 0.475], ["N", "4c", 0.3226, 0, 0.5421], ["H", "2b", 0.5, 0, 0.3562], ["H", "4c", 0.1925, 0, 0.4817], ["H", "4c", 0.3104, 0, 0.6525], ["I", "2b", 0.5, 0, -0.015], ["I", "4d", 0, 0.2431, 0.2781]], "relaxed_in": "r²SCAN", "starting_structure": "a calculated one from the Materials Project"}, "ground_state": {"method": "r²SCAN", "program": "dft", "energy_above_hull_meV_per_atom": 58, "magnetic_order": "none"}, "notes_on_the_results": {"notes": ["The least direct gap is only 0.82 eV in r²SCAN, whose gaps are usually too narrow, so the electronic permittivity and the figures that grow with it may be too large. In our tests r²SCAN's ε∞ was 7% above measurement in GaAs, but 29% in Cu₂O, whose band edge has d states.", "The static permittivity is too unsure to count as a result. A vibration at Γ is imaginary, at 147i cm⁻¹, so in r²SCAN the crystal would distort, unless zero-point motion or heat holds it. The ions' response holds only at a minimum. Moving the atoms along the vibration at 147i cm⁻¹ would lower the space group to C2. From the electrons and the real vibrations alone, the static permittivity would be 8.04 along a, 18.6 along b and 25.1 along c, with a mean of 17.2. That leaves out a polar vibration that came out imaginary or at zero, so a real crystal's value may be far higher for a field along that vibration's dipole.", "The lowest optical vibration's kinetic energy is 56% N and 44% H, and the highest one's 91% H.", "By site, the lowest vibration's kinetic energy is 56% N and 37% H2.", "The remaining notes are on the crystal's structure and ground state.", "At its size, the gap in r²SCAN is typically 20 to 40% too narrow, by our tests, and can be under half the real one."]}, "run_times": {"this_property": ["r²SCAN DFPT Γ-point phonons, permittivity and Born charges with their ground state (12 atoms, 96 k-points, 10×10×10 k-mesh for the density and further k-points of its own for the field's response): 6.5 min on 16 vCPUs (Intel Xeon)."]}}